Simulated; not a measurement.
{"material": "amorphous SiO₂/largely crystalline HfO₂ with an oxide layer of 50% Ge and 50% Pm", "family": "dipole layers between amorphous silica and largely crystalline hafnia", "design": {"dopant": "Pm", "codopant": "Ge", "share": 50}, "added_cations_1e14_per_cm2": {"Ge": 3.63, "Pm": 3.63}, "method": "Learned potentials made this structure. NEP89 quenched the two films, and PET-MAD relaxed them, and then, with every mass set to 25 u, melted the middle of the stack at 5000 K, held it at 3200 K for 4.5 ps, cooled it to 1400 K in 9 ps and then to 100 K, and relaxed it. r²SCAN in our DFT code at 500 eV (PAW, Γ point, dipole correction) then relaxed it for up to 12 steps, towards 0.12 eV/Å. Atoms tagged 0 stayed where the potentials put them, and those tagged 2 moved as one body. The undoped stacks' and crystalline oxides' values were calculated beforehand in our DFT code, with the same PAW files. A threshold shift is the vacuum step of a blank, which is the same stack with a layer of HfO₂, less this stack's. The learned potential is poor for open 4f shells, so it melted La in place of Pm, and only the DFT relaxation tells the two apart. There Pm is trivalent, with its 4f electrons held in the core, so their levels are left out of the gap.", "check_against_measurements": "This method missed its check: for six elements, differences between mean shifts were 0.32 V off, where 0.25 was allowed and predicting no change gives 0.44. That supports a large change's direction, and not its size. The other quantities are unchecked. No measured shift was compared for Ge. No measured shift was compared for Pm.", "limits": "There is no silicon channel, gate metal or fixed charge, and the layer was put at the interface by hand. The potentials have no explicit long-range electrostatics. PET-MAD's energies favour large dipoles more than r²SCAN's do, so it probably exaggerates differences between layers. The slab's free faces can set its gap. The melt's height is fixed by an assumed volume for each oxide, which the added thickness mostly repeats.", "note": "This is one small glass. Its step scatters from glass to glass by 0.6 to 1.2 V, depending on the layer, so only the mean of many is a prediction. A state's shares are as our DFT code divides it among the atoms, and another division would give other shares.", "caution": "Some of these results are doubtful; see the notes after them.", "zero_of_the_shifts": "The blank only adds HfO₂ to HfO₂, which should shift nothing, yet its vacuum step lies 0.26 ± 0.05 V from that of the stack with no layer, for an unknown cause. So the zero of these shifts is unsure by about that much, and those from the blank were mostly more negative than the measured ones. This layer's mean shift is negative from the blank and positive from the stack with no layer, so the calculation doesn't show which way it moves a threshold.", "threshold_shift_of_all_cells_V": {"mean": -0.233, "standard_error": 0.072, "cells": 126, "mean_from_the_stack_with_no_layer": 0.036}, "r2SCAN": {"vacuum_step_hafnia_less_silica_eV": -1.73, "slab_gap_eV": 3.911, "highest_filled_state_shares": {"O": 0.94, "Si": 0.0, "Hf": 0.04, "Pm": 0.02, "Ge": 0.0}, "lowest_empty_state_shares": {"O": 0.41, "Si": 0.0, "Hf": 0.57, "Pm": 0.01, "Ge": 0.0}, "threshold_shift_V": 0.956, "largest_force_left_eV_per_angstrom": 0.103, "dopants": {"Ge": {"effective_coordination_number": 3.92, "oxygen_bond_angstrom": 1.753, "share_of_its_oxygens_on_Si": 0.4, "share_of_its_oxygens_on_Hf": 0.33}, "Pm": {"effective_coordination_number": 4.94, "oxygen_bond_angstrom": 2.336, "share_of_its_oxygens_on_Si": 0.24, "share_of_its_oxygens_on_Hf": 0.62}}, "Si_O_Si_bridges": 42, "oxygens_on_one_Si": 12, "O_O_bonds": 0}, "structure_from_the_learned_potentials": {"cell_angstrom": [10.5, 10.5, 29.0], "elements": "O O O O O O Si O O O O Si O Si O O O O O O Si Si O O O Si O O Si Si O O Si O O O Si Si O O O Si O Si O Si O O O O O Si Si Si O O Si Si O Si O Si O Si O O O Si O O O Si O O O Hf O O O Hf Hf Hf O O O Hf Hf O O O O O O O O O O O Hf O O Hf O Hf O Hf O O Hf Hf O O Hf O O Hf Hf Hf O O O O O Hf Hf Hf O O O O O O Hf O O O Hf Hf O O Hf Hf O O O O O O Pm Ge O O O O O O O Pm Ge Ge Ge O O Pm Pm O", "tags": "1000110101101101010001000110101111010011010010111001100011011011001000101211222212112122121222211111122121122121211221122221211112122112111222121111111111111111111111", "positions_angstrom": [[0.921, 5.848, 13.152], [0.661, 9.747, 8.016], [6.392, 0.08, 5.751], [7.056, 6.276, 7.641], [9.795, 1.537, 11.703], [6.577, 4.179, 9.322], [3.548, 4.322, 8.263], [2.719, 9.014, 17.477], [1.014, 5.761, 5.393], [7.94, 9.737, 10.677], [6.108, 6.021, 13.734], [2.032, 4.522, 5.692], [4.268, 6.602, 11.781], [6.611, 9.171, 9.806], [0.21, 8.219, 5.898], [8.936, 2.376, 9.406], [8.786, 9.761, 6.741], [3.72, 5.346, 9.49], [6.623, 9.384, 8.166], [3.448, 2.837, 8.91], [7.683, 5.137, 8.572], [4.747, 6.758, 13.35], [4.848, 4.446, 7.294], [6.923, 8.059, 5.816], [3.56, 4.6, 5.04], [0.597, 7.104, 9.211], [5.173, 4.201, 11.504], [0.083, 6.417, 7.805], [1.793, 9.678, 9.134], [8.781, 2.547, 7.766], [6.971, 7.573, 9.916], [2.556, 4.482, 11.653], [2.594, 7.482, 16.854], [4.821, 8.384, 13.669], [0.452, 0.403, 5.638], [9.192, 3.604, 14.552], [10.4, 6.648, 6.195], [6.131, 1.59, 6.319], [0.93, 6.08, 10.41], [9.767, 7.939, 9.675], [1.228, 3.154, 5.243], [1.04, 5.072, 11.663], [7.602, 1.926, 6.878], [0.953, 1.858, 6.204], [1.949, 8.044, 9.146], [5.069, 4.354, 5.687], [8.604, 5.659, 9.812], [5.258, 9.574, 10.531], [5.774, 1.871, 10.67], [2.431, 1.623, 6.814], [10.278, 2.245, 7.258], [9.245, 2.846, 10.967], [8.53, 9.171, 12.117], [3.51, 1.493, 8.006], [5.62, 2.829, 5.367], [5.017, 1.381, 7.472], [8.478, 7.184, 10.334], [6.344, 3.353, 10.722], [8.871, 6.285, 5.708], [3.945, 5.171, 11.095], [1.307, 10.21, 10.54], [7.275, 6.494, 6.05], [7.802, 3.401, 11.527], [1.903, 5.989, 14.491], [2.263, 4.556, 7.304], [8.531, 4.134, 7.634], [7.445, 9.543, 13.222], [10.399, 9.663, 6.571], [6.222, 5.468, 5.295], [3.064, 0.186, 8.815], [1.712, 7.331, 15.485], [7.186, 9.444, 6.63], [7.649, 9.247, 19.863], [3.986, 10.2, 23.947], [5.843, 6.474, 18.607], [7.438, 5.244, 18.007], [9.222, 2.553, 21.946], [7.482, 7.76, 23.902], [7.488, 10.202, 23.95], [5.733, 3.801, 23.53], [5.73, 2.804, 19.757], [7.485, 1.142, 22.425], [6.662, 9.195, 15.821], [7.4, 1.386, 20.15], [3.983, 2.507, 23.897], [9.186, 7.951, 19.82], [3.988, 6.387, 22.424], [9.235, 0.023, 22.136], [1.789, 6.789, 18.17], [3.982, 4.95, 23.955], [4.041, 1.325, 20.28], [2.228, 2.547, 21.945], [0.488, 4.946, 23.96], [9.23, 7.801, 21.944], [5.737, 0.024, 22.133], [3.899, 3.835, 19.956], [7.521, 3.887, 19.69], [5.526, 4.06, 18.038], [2.197, 2.607, 19.824], [9.242, 6.456, 18.45], [0.499, 3.903, 20.086], [5.738, 9.052, 23.522], [5.731, 2.55, 21.942], [4.109, 5.388, 18.532], [7.483, 4.951, 23.959], [9.266, 2.659, 19.82], [9.506, 3.96, 17.971], [0.478, 2.504, 23.9], [9.232, 3.801, 23.534], [5.904, 8.033, 19.845], [5.737, 5.271, 22.14], [0.479, 9.066, 19.503], [7.485, 6.39, 22.43], [0.518, 6.612, 20.342], [3.853, 9.127, 20.034], [2.239, 9.049, 23.522], [0.489, 6.384, 22.427], [7.414, 0.219, 18.301], [0.604, 2.175, 16.356], [2.244, 7.796, 21.938], [7.478, 2.508, 23.902], [3.992, 7.757, 23.895], [9.236, 5.274, 22.147], [2.16, 7.996, 19.894], [3.985, 1.138, 22.422], [0.396, 5.31, 18.707], [3.789, 6.582, 20.183], [5.732, 9.417, 18.32], [0.51, 1.427, 20.315], [0.493, 7.755, 23.894], [8.778, 9.165, 17.536], [2.236, 5.269, 22.137], [9.236, 9.053, 23.527], [7.494, 6.601, 16.484], [9.248, 1.292, 18.343], [0.486, 10.196, 23.953], [9.063, 2.786, 16.264], [4.051, 0.042, 18.654], [5.597, 1.423, 18.159], [2.233, 0.021, 22.134], [0.484, 1.136, 22.427], [2.234, 3.8, 23.53], [7.424, 4.041, 16.385], [5.738, 7.799, 21.938], [5.312, 0.629, 14.093], [2.03, 0.882, 12.767], [7.676, 1.298, 16.389], [3.864, 6.526, 16.852], [4.244, 0.631, 11.786], [6.039, 9.558, 14.233], [3.489, 2.725, 15.899], [2.404, 1.208, 18.305], [3.461, 6.035, 14.102], [1.461, 4.745, 15.451], [2.098, 4.056, 18.016], [10.028, 9.594, 12.529], [10.365, 3.99, 11.396], [8.312, 5.7, 14.162], [1.956, 3.297, 16.334], [8.111, 8.205, 16.157], [0.589, 0.397, 11.998], [7.532, 6.772, 20.38], [8.587, 7.479, 11.949], [5.695, 2.468, 15.833], [0.525, 10.488, 17.605], [9.184, 7.801, 14.891]]}, "structure_after_r2SCAN": {"cell_angstrom": [10.5, 10.5, 29.0], "elements": "O O O O O O Si O O O O Si O Si O O O O O O Si Si O O O Si O O Si Si O O Si O O O Si Si O O O Si O Si O Si O O O O O Si Si Si O O Si Si O Si O Si O Si O O O Si O O O Si O O O Hf O O O Hf Hf Hf O O O Hf Hf O O O O O O O O O O O Hf O O Hf O Hf O Hf O O Hf Hf O O Hf O O Hf Hf Hf O O O O O Hf Hf Hf O O O O O O Hf O O O Hf Hf O O Hf Hf O O O O O O Pm Ge O O O O O O O Pm Ge Ge Ge O O Pm Pm O", "tags": "1000110101101101010001000110101111010011010010111001100011011011001000101211222212112122121222211111122121122121211221122221211112122112111222121111111111111111111111", "positions_angstrom": [[0.77, 5.81, 12.893], [0.661, 9.747, 8.016], [6.392, 0.08, 5.751], [7.056, 6.276, 7.641], [9.691, 1.477, 11.734], [6.571, 4.156, 9.293], [3.548, 4.322, 8.263], [2.133, 9.059, 17.226], [1.014, 5.761, 5.393], [7.91, 9.71, 10.672], [5.9, 6.125, 13.569], [2.032, 4.522, 5.692], [4.033, 6.677, 11.694], [6.575, 9.162, 9.798], [0.21, 8.219, 5.898], [8.877, 2.295, 9.387], [8.786, 9.761, 6.741], [3.706, 5.384, 9.443], [6.623, 9.384, 8.166], [3.448, 2.837, 8.91], [7.683, 5.137, 8.572], [4.516, 6.822, 13.256], [4.848, 4.446, 7.294], [6.923, 8.059, 5.816], [3.56, 4.6, 5.04], [0.596, 7.103, 9.193], [5.193, 4.367, 11.469], [0.083, 6.417, 7.805], [1.784, 9.683, 9.138], [8.781, 2.547, 7.766], [6.935, 7.565, 9.902], [2.533, 4.405, 11.562], [2.042, 7.548, 16.542], [4.588, 8.442, 13.596], [0.452, 0.403, 5.638], [8.99, 3.68, 14.276], [10.4, 6.648, 6.195], [6.131, 1.59, 6.319], [0.953, 5.966, 10.25], [9.774, 7.922, 9.71], [1.228, 3.154, 5.243], [1.002, 4.965, 11.494], [7.602, 1.926, 6.878], [0.953, 1.858, 6.204], [1.94, 8.056, 9.182], [5.069, 4.354, 5.687], [8.579, 5.66, 9.825], [5.226, 9.572, 10.522], [5.58, 1.958, 10.746], [2.431, 1.623, 6.814], [10.278, 2.245, 7.258], [9.173, 2.768, 10.937], [8.456, 9.144, 12.125], [3.51, 1.493, 8.006], [5.62, 2.829, 5.367], [5.017, 1.381, 7.472], [8.448, 7.19, 10.317], [6.271, 3.39, 10.71], [8.871, 6.285, 5.708], [3.881, 5.209, 11.043], [1.295, 10.25, 10.534], [7.275, 6.494, 6.05], [7.742, 3.366, 11.495], [1.664, 6.006, 14.253], [2.263, 4.556, 7.304], [8.531, 4.134, 7.634], [7.336, 9.538, 13.199], [10.399, 9.663, 6.571], [6.222, 5.468, 5.295], [3.064, 0.186, 8.815], [1.373, 7.414, 15.078], [7.186, 9.444, 6.63], [7.126, 9.152, 19.395], [3.492, 10.091, 23.536], [5.42, 6.348, 18.213], [6.982, 5.118, 17.562], [8.729, 2.444, 21.534], [6.989, 7.65, 23.49], [6.994, 10.093, 23.539], [5.24, 3.692, 23.118], [5.271, 2.671, 19.352], [6.991, 1.033, 22.013], [6.492, 9.191, 15.699], [6.891, 1.291, 19.751], [3.49, 2.398, 23.486], [8.686, 7.89, 19.419], [3.495, 6.278, 22.012], [8.742, -0.086, 21.725], [1.095, 6.847, 17.715], [3.489, 4.841, 23.544], [3.597, 1.236, 19.892], [1.735, 2.438, 21.533], [-0.005, 4.838, 23.548], [8.737, 7.692, 21.533], [5.244, -0.085, 21.721], [3.476, 3.757, 19.596], [7.025, 3.812, 19.312], [5.075, 3.932, 17.612], [1.749, 2.615, 19.435], [8.726, 6.362, 18.104], [-0.013, 3.8, 19.669], [5.244, 8.943, 23.111], [5.237, 2.441, 21.53], [3.68, 5.288, 18.146], [6.99, 4.842, 23.548], [8.723, 2.602, 19.412], [8.962, 3.907, 17.572], [-0.015, 2.396, 23.489], [8.739, 3.692, 23.123], [5.405, 7.929, 19.435], [5.243, 5.162, 21.728], [-0.006, 9.011, 19.326], [6.992, 6.281, 22.018], [0.06, 6.484, 19.941], [3.353, 9.049, 19.679], [1.745, 8.94, 23.111], [-0.005, 6.275, 22.016], [6.907, 0.072, 17.738], [0.166, 2.184, 16.125], [1.751, 7.687, 21.526], [6.984, 2.399, 23.491], [3.499, 7.648, 23.484], [8.743, 5.165, 21.736], [1.665, 7.913, 19.492], [3.491, 1.029, 22.011], [-0.107, 5.248, 18.302], [3.306, 6.485, 19.765], [5.188, 9.308, 17.921], [0.031, 1.307, 19.811], [-0.0, 7.646, 23.483], [8.538, 9.056, 17.28], [1.743, 5.16, 21.726], [8.742, 8.944, 23.116], [7.157, 6.516, 16.101], [8.662, 1.263, 17.919], [-0.007, 10.087, 23.542], [8.63, 2.711, 15.855], [3.555, -0.049, 18.283], [5.12, 1.311, 17.707], [1.74, -0.088, 21.722], [-0.01, 1.028, 22.016], [1.741, 3.691, 23.118], [6.951, 3.951, 15.902], [5.244, 7.69, 21.526], [5.078, 0.621, 13.878], [1.956, 0.855, 12.778], [7.2, 1.232, 15.931], [3.346, 6.646, 16.683], [4.089, 0.59, 11.667], [5.852, 9.577, 14.097], [3.058, 2.726, 15.536], [1.999, 1.253, 17.934], [3.257, 6.04, 13.996], [1.138, 4.823, 15.25], [1.686, 4.06, 17.698], [9.957, 9.561, 12.545], [10.355, 3.87, 11.22], [8.033, 5.697, 13.885], [1.534, 3.273, 16.006], [7.915, 8.083, 15.902], [0.521, 0.364, 12.008], [7.042, 6.712, 20.004], [8.505, 7.454, 11.94], [5.242, 2.438, 15.553], [0.06, 10.598, 17.667], [8.997, 7.656, 14.665]]}, "notes_on_the_results": {"known_limit": "Where our DFT code holds a lanthanide's 4f shell in the core, it uses pslibrary's PAW files with an added f projector. That projector was set by agreement with VASP, so a repeat in VASP isn't wholly independent. "}, "run_times": ["melt and quench of 2 cells with the learned potential PET-MAD, 64 runs (166 atoms): 2,229 to 7,440 s each on 4 vCPUs (AMD EPYC, Intel Xeon).", "r²SCAN relaxation in our DFT code, 127 runs (166 atoms): 146 to 2,264 s each on 16 vCPUs (AMD EPYC, Intel Xeon).", "HSE06 single point in our DFT code, 4 runs (166 atoms): 524 to 1,050 s each on 16 vCPUs (AMD EPYC, Intel Xeon)."]}